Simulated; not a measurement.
{"formula": "ScVO4", "space_group": "I4_1/amd", "property": "point defect", "of": {"defect": "interstitial O"}, "method": {"name": "HSE06 supercell at one k-point, with the atoms relaxed from where r²SCAN left them after a search in PBEsol, and corrected for its size, with r²SCAN's changes of energy in a larger supercell of 192 atoms", "program": "VASP 6.6.1, with our DFT code for the band gap and the permittivities, and pydefect 0.10.1 for the correction", "known_error": "This sort of defect wasn't checked systematically, but donors' levels deeper than 0.1 eV were 0.3 eV from measured ones on average, and anion vacancies' 0.5 eV; those tests had no larger supercell and no relaxation in the hybrid."}, "notes": ["Charges from +2 to −2 were calculated, in a supercell of 72 atoms whose images lie 9.6 Å apart. There, at one mean-value k-point, away from Γ, VASP relaxed 23 defect structures with PBEsol, and then, with r²SCAN, the best at each charge that the defect held. A relaxation stops, often at its first step in the second functional, once it is predicted to gain under 4 meV more in the first or 8 meV in the second, and that gain is counted. One that runs out of steps may have up to 50 meV left. The size correction (after Kumagai and Oba) uses a static permittivity of 13 to 28 by axis.", "Each charge's spin was chosen in PBEsol, at a k-point that splits degenerate levels, so a higher one may be the true one. Only its likeliest places were calculated, so a lower one may have been missed. Only the nearest neighbours are listed, so longer bonds may be left out.", "In such a compound of V, HSE06's gap may be too wide as well as too narrow, and the levels' depths err with it.", "The remaining notes are on the crystal's structure and ground state.", "In our tests on thirteen oxides of pentavalent V, the gap in r²SCAN was from 13% narrower than the measured one to 30% wider, and more often wider."], "caution": "Some of these results are doubtful; see the notes after them.", "structure": {"origin_choice": 2, "cell": {"a": 6.781, "c": 6.116}, "sites": [["Sc", "4a", 0, 0.75, 0.125], ["V", "4b", 0, 0.25, 0.375], ["O", "16h", 0, 0.0571, 0.197]], "relaxed_in": "r²SCAN", "starting_structure": "a measured one from the Crystallography Open Database"}, "values": {"host_band_gap_eV": 4.24, "stable_charges": [2, 1, 0, -2], "transition_levels": [{"charges": "+2/+1", "above_valence_band_eV": 0.13, "below_conduction_band_eV": 4.11}, {"charges": "+1/0", "above_valence_band_eV": 1.08, "below_conduction_band_eV": 3.17}, {"charges": "0/-2", "above_valence_band_eV": 3.06, "below_conduction_band_eV": 1.18}]}, "ground_state": {"method": "r²SCAN", "program": "our DFT code", "energy_above_hull_meV_per_atom": 0, "magnetic_order": "none"}, "notes_on_the_results": {"notes": ["VASP then relaxed the perfect cell and six of the defect's structures in HSE06, on the same lattice. The perfect cell's atoms moved by up to 0.01 Å, which gained 0.13 eV, and the defect's structures were given the same moves beforehand. The valence-band top is the perfect cell's highest level, moved by r²SCAN's step from its k-point to the true top. The gap of 4.24 eV is HSE06's by our DFT code on r²SCAN's structure, plus the 0.08 eV by which relaxing widened it at the cell's k-point.", "With r²SCAN, VASP also relaxed the states that are stable or nearly so in a larger supercell, of 192 atoms whose images lie 13.6 Å apart, and corrected them likewise. That changed their energies by +0.09 eV at +2, +0.02 eV at +1, −0.02 eV at 0, +0.01 eV at −1 and +0.12 eV at −2. HSE06 wasn't run in that cell, and its energies at those charges are given the same changes.", "As the Fermi level rises through the gap, the defect's charge goes from +2 to +1, then 0, then −2. (+2/+1) lies 0.13 eV above the valence-band top and 4.11 eV below the conduction-band bottom. (+1/0) lies 1.08 eV above the valence-band top and 3.17 eV below the conduction-band bottom. (0/−2) lies 3.06 eV above the valence-band top and 1.18 eV below the conduction-band bottom. It takes more than one electron at once (negative U), and there the charge −1 lies 0.42 eV higher.", "Counting from the valence-band top, the study from r²SCAN's energies, in HSE06's gap of 4.16 eV on r²SCAN's structure, has (+2/+1) at 0.20 eV; (+1/0) at 1.02 eV; (0/−2) at 2.82 eV.", "At a charge of −2, it has 2 V at 1.90 to 2.03 Å, 1 Sc at 2.13 Å and 2 O at 2.28 Å, and 2 O atoms have moved 0.7 to 0.8 Å away from it. At a charge of 0, it has 1 O at 1.45 Å. At a charge of +1, with one unpaired electron and 85% of the atoms' spin on two O, it has 1 O at 1.34 Å. At a charge of +2, it has 1 O at 1.23 Å, and one V atom has moved 0.9 Å away from it.", "The defect's own relaxation in HSE06 gained 0.10 eV at +2, 0.06 eV at +1, 0.05 eV at 0, 0.02 eV at −1 and 0.02 eV at −2.", "The following capture's numbers are only for information, and aren't settled, since one of its two states isn't counted as stable. At a charge of −2 the defect can capture a hole from the valence-band top, which frees 2.64 eV. The atoms then move, by 3.2 amu^½ Å in mass-weighted distance, and give 1.50 eV to phonons, so the emission peaks at 1.14 eV. Of that relaxation, 0.27 eV is the correction for the cell's size, mostly for the ions' polarisation beyond it. The motion and its forces are only those within the cell. By the forces that set off that motion, the phonons' mean energy is 51 meV, and so the Huang–Rhys factor is 29. That makes the band 0.65 eV wide at half its height in the cold, and 0.75 eV at 300 K. The two states' parabolas cross 0.22 eV up, which is the classical barrier to capture without light. Any error in HSE06's gap passes into these energies. This capture is at the level (−1/−2), 2.64 eV above the valence-band top and 1.60 eV below the conduction-band bottom. That isn't among the levels above, since the state at a charge of −1 misses being stable by 0.42 eV where it comes nearest. In that state, with one unpaired electron and 87% of the atoms' spin on two O, it has 1 V at 1.87 Å, 1 O at 1.97 Å and 1 Sc at 2.18 Å.", "That near the valence-band top, and at so high a charge, (+2/+1) may not lie in the gap at all, given the error of the correction for the cell's size."]}, "run_times": {"this_property": ["Our DFT code, r²SCAN single point (12 atoms, 4×4×4 k-mesh): 4 s on 4 vCPUs (Intel Xeon).", "Our DFT code, HSE06 single point (12 atoms, 32 k-points): 7 s on 16 vCPUs (AMD EPYC).", "Our DFT code, r²SCAN single point with band energies (12 atoms, 5×5×5 k-mesh, bands at 4 k-points): 4 s on 4 vCPUs (Intel Xeon).", "Our DFT code, r²SCAN DFPT Γ-point phonons, permittivity and Born charges with their ground state (12 atoms, 4×4×4 k-mesh, further k-points of its own for the field's response): 4 s on one H100 GPU.", "pydefect, finite-size charge corrections, 38 runs: 2 to 12 s each on 4 vCPUs, summing to 1.8 min.", "Its runs, timed or not, include those on the perfect crystal, and the semilocal search for the defect's structures."]}}